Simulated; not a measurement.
{"formula": "VSb2", "space_group": "I4/mcm", "property": "magnetic ground state among collinear orders", "method": {"name": "r²SCAN", "program": "dft", "known_error": "On metals of V to Ni other than oxides and halides in our tests, it told rightly whether a magnet has a net moment or is an antiferromagnet in 82 of 96, made strong magnets' net moments 14% too large on average, and gave moments to 13 of 22 that have no magnetic order. Its competing phases and elements may have used one too. Put on one zero, their energies agreed within 0.13 meV per atom in nine of ten, but about one magnetic run in fifty ended in another state."}, "notes": ["The moments are spins alone, and a site's is that within a sphere whose radius is about 0.4 of its atom's shortest bond.", "The values with spin–orbit coupling rest on a further run, with no atom moved and the spins started along c. All the others leave it out.", "A real form can lie above another if it is made at high pressure or temperature. DFT can also misrank two forms, as r²SCAN puts rutile above anatase, and hcp Co above bcc.", "r²SCAN can give a metal moments that are too large, or that the real one lacks, and can choose the wrong order.", "r²SCAN's large moments on V made several metals' volumes over 5% too large in our tests."], "caution": "Some of these results are doubtful; see the notes after them.", "values": {"magnetic_order": "antiferromagnetic", "kind_of_order_is_decided_in_this_method": true, "net_moment_μB_per_formula_unit": 0.0, "site_moments_μB": {"V": [2.14, -2.14]}, "with_spin_orbit": {"sizes_of_spin_moments_μB": {"V": 2.15}}, "without_it_on_the_same_k_points": {"sizes_of_spin_moments_μB": {"V": 2.15}}, "list_of_orders": [{"order": "the ground state's order (spins opposed in all of the V–V pairs at 3.00 Å and none at 4.63 Å)", "energy_meV_per_magnetic_atom": -157}, {"order": "spins opposed in half of the V–V pairs at 3.00 Å and half at 4.63 Å", "energy_meV_per_magnetic_atom": -36}, {"order": "spins opposed in all of the V–V pairs at 3.00 Å and all at 4.63 Å (1.6 μB on V)", "energy_meV_per_magnetic_atom": -16.5}, {"order": "spins opposed in none of the V–V pairs at 3.00 Å and half at 4.63 Å", "energy_meV_per_magnetic_atom": -14.9}, {"order": "parallel spins (1.2 μB on V)", "energy_meV_per_magnetic_atom": 0}]}, "structure": {"cell": {"a": 6.542, "c": 5.999}, "sites": [["V", "4a", 0, 0, 0.25], ["Sb", "8h", 0.1546, 0.6546, 0]], "relaxed_in": "r²SCAN", "starting_structure": "a measured one from the Crystallography Open Database"}, "ground_state": {"method": "r²SCAN", "program": "dft", "energy_above_hull_meV_per_atom": 105}, "notes_on_the_results": {"notes": ["By their coarse meshes of k-points, the list's energies can be several meV off.", "Its volume ends 6% larger and its cell's c ends 6% longer than in the measured structure from which it began, which is beyond the usual error.", "Another structure of this formula, one built by analogy with a form of CrSb₂, in space group Pnnm, lies 50 meV per atom below the crystal.", "Spins are opposed in all of the V–V pairs at 3.00 Å. The spins form alternating (001) layers, 3.0 Å apart.", "This is the lowest state found from 19 collinear starts. The list's distances and energies, per V, are from rougher runs with fewer k-points, on one structure close to the final one. With the two compared states relaxed and with the full k-points, this state lies 68 meV per V below parallel spins. The list leaves out further states, from +71 up."]}}